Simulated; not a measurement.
{"formula": "BiMgF6", "space_group": "P-31c", "property": "band gap and magnetic moments under pressure", "method": {"name": "r²SCAN, from cells of slightly less and more volume with the shape and atoms relaxed, at 0 K", "program": "dft", "known_error": "In our tests of r²SCAN on nine mostly stiff crystals without moments, the gap's dE/d ln V was on average 1.0 eV from the measured one and its dE/dP 7 meV per GPa, though a soft crystal's error per GPa can be many times that, and those tests say nothing of a magnet's slopes."}, "notes": ["The slopes leave out spin–orbit coupling, which can change them.", "The remaining notes are on the crystal's structure and ground state.", "r²SCAN can choose the wrong magnetic order, or give one to a crystal that really has none."], "caution": "Some of these results are doubtful; see the notes after them.", "values": {"gap_slope_with_pressure_meV_per_GPa": -7.2, "gap_slope_with_log_volume_eV": 0.23, "least_direct_gap_slope_with_log_volume_eV": 0.03, "log_moment_slope_with_log_volume": 0.18, "hydrostatic_bulk_modulus_GPa": 32.1}, "structure": {"cell": {"a": 5.136, "c": 9.771}, "sites": [["Bi", "2b", 0, 0, 0], ["Mg", "2c", "1/3", "2/3", 0.25], ["F", "12i", 0.0281, 0.3496, 0.1291]], "relaxed_in": "r²SCAN", "starting_structure": "a calculated one from the Alexandria database"}, "ground_state": {"method": "r²SCAN", "program": "dft", "energy_above_hull_meV_per_atom": 74, "band_gap_eV": 0.41, "band_gap_with_spin_orbit_eV": 0.41, "magnetic_order": "antiferromagnetic"}, "notes_on_the_results": {"notes": ["With 2% less and more volume (steps of 0.02 in ln V), and the shape and atoms relaxed, in the same magnetic order, the pressure changes by +0.69 and −0.59 GPa, which is a bulk modulus of 32.1 GPa. Each 1% of volume changes a by 0.47% and c by 0.06%.", "The r²SCAN gap changes by −6 meV when squeezed and by +4 meV when stretched, so dE/d ln V is 0.23 eV and dE/dP is −7.2 meV per GPa.", "The least direct gap changes by −1 meV when squeezed and by 0 meV when stretched, so its dE/d ln V is 0.03 eV and its dE/dP is −0.8 meV per GPa.", "The integral of the spin density's size, which is 0.13 μB per atom, changes by −0.35% when squeezed and by +0.35% when stretched, so d ln m/d ln V is 0.18.", "A slope of under 1 eV in the volume is within the method's error, so even its sign is unsure.", "The remaining notes are on the crystal's structure and ground state.", "In r²SCAN, a gap as narrow as this crystal's is often half the real one, or less.", "By the formula's charges, its Bi has a partly filled s shell, so in the real crystal those ions may split into two valences, and have no moments. In our tests the lowest forms of BaBiO₃, SrBiO₃ and BiO₂ had two Bi sites and no moments."]}, "run_times": {"this_property": ["r²SCAN relaxation in a fixed cell, 5 runs (16 atoms, 256 k-points, spin-polarised): from 15 s (1 step) to 54 s (4 steps) on 16 vCPUs (Intel Xeon), summing to 2.9 min.", "r²SCAN single point with band energies, 3 runs (16 atoms, 256 k-points, bands at 38 k-points, spin-polarised): 11 to 15 s each on 16 vCPUs, summing to 40 s.", "Together these used 57 vCPU-minutes."]}}